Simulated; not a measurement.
{"formula": "Ag2CdSnTe4", "space_group": "I-42m", "property": "band gap", "method": {"name": "HSE06, without phonons or spin–orbit coupling, but for the values that name the coupling", "program": "dft", "known_error": "In our tests on 80 compounds of Cu or Ag, HSE06 missed the measured gap by 0.35 eV on average, and was usually too narrow."}, "notes": ["The change that spin–orbit coupling makes to the gap is from HSE06 made self-consistent with it."], "caution": "Some of these results are doubtful; see the notes after them.", "values": {"band_gap_eV": 0.59, "gap_type": "direct", "valence_top_at": "Γ", "conduction_bottom_at": "Γ", "least_direct_gap_eV": 0.59, "band_gap_with_spin_orbit_eV": 0.35, "least_direct_gap_with_spin_orbit_eV": 0.35}, "structure": {"cell": {"a": 6.415, "c": 12.946}, "sites": [["Ag", "4d", 0, 0.5, 0.25], ["Cd", "2a", 0, 0, 0], ["Sn", "2b", 0, 0, 0.5], ["Te", "8i", 0.2457, 0.2457, 0.3712]], "relaxed_in": "r²SCAN+rVV10", "starting_structure": "a calculated one, made by putting other elements into a structure from the Materials Project or the Crystallography Open Database and relaxing it with the learned potential PET-OMat"}, "ground_state": {"method": "r²SCAN+rVV10", "program": "dft", "energy_above_hull_meV_per_atom": 26, "band_gap_eV": 0.15, "band_gap_with_spin_orbit_eV": 0.0, "magnetic_order": "none"}, "notes_on_the_results": {"notes": ["In so narrow a gap the coupling may have inverted the bands, which this calculation doesn't check."]}, "run_times": {"this_property": ["HSE06 single point with band energies, 3 runs (8 atoms): from 39 s (32 k-points, bands at 3 k-points) to 56 s (75 k-points, bands at 3 k-points) on 16 vCPUs (AMD EPYC), summing to 2.3 min.", "HSE06 single point, 3 runs (8 atoms): from 21 s (32 k-points) to 31 s (75 k-points) on 16 vCPUs (AMD EPYC), summing to 74 s.", "HSE06+SOC single point (8 atoms, 75 k-points): 12 min on 16 vCPUs (Intel Xeon).", "HSE06+SOC single point with band energies, 2 runs (8 atoms, 75 k-points, bands at 3 k-points): 5.0 to 6.0 min each on 32 vCPUs.", "Together these used 9.9 vCPU-hours."]}}